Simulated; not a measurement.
{"formula": "NdCuGe2", "space_group": "Cmcm", "property": "surface energy and work function", "of": {"face": "(0 1 0)", "terminations": ["Cu, with 2 Ge at 1.28 Å beneath it as cut", "Nd, with Ge at 1.12 Å beneath it as cut"]}, "method": {"name": "r²SCAN on a slab", "program": "our DFT code", "known_error": "In our r²SCAN tests, work functions were 0.2 eV too low on average and up to 0.7 (37 faces of 16 crystals), and five elements' mean surface energies within 21% of measurement; compounds' are untested."}, "notes": ["The surface stress is rough: in our test on one face of a metal, it went from 0.8 to 1.9 N/m with the mesh and the thickness.", "The slab's two sides differ, so its energy and stress are their means, and any pair of numbers is in the order of the terminations.", "The slab is bare and stoichiometric. A learned potential (PET-OMat) chose its cut and starting positions, from which r²SCAN relaxed it, with its middle held. A reconstruction may have been missed, and no other thickness was tried.", "The remaining notes are on the crystal's structure and ground state.", "Nd is calculated as trivalent, with its 4f electrons held in the core, so their moment and levels are left out. Its PAW file is pslibrary's, regenerated with an added f projector that was set by agreement with VASP."], "values": {"mean_surface_energy_J_per_m2": 1.42, "work_function_eV": [4.33, 2.35], "mean_tensile_surface_stress_averaged_over_directions_N_per_m": 0.9, "outer_atoms_move_out_from_slab_middle_A": [{"Cu": -0.14}, {"Nd": -0.28}]}, "structure": {"cell": {"a": 4.266, "b": 17.233, "c": 4.193}, "sites": [["Nd", "4c", 0, 0.1042, 0.25], ["Cu", "4c", 0, 0.324, 0.25], ["Ge", "4c", 0, 0.4609, 0.25], ["Ge", "4c", 0, 0.7509, 0.25]], "relaxed_in": "r²SCAN", "starting_structure": "a calculated one from the Materials Project", "slab": {"atoms": 16, "thickness_A": 17.2, "surface_cell": {"a": 4.19, "b": 4.27, "gamma": 90.0}}}, "ground_state": {"method": "r²SCAN", "program": "our DFT code", "energy_above_hull_meV_per_atom": 7, "magnetic_order_without_4f_moments": "none"}, "notes_on_the_results": {"notes": ["The cut breaks 22.4 Nd–Cu (3.24 Å), 22.4 Nd–Ge (3.26 to 3.31 Å) and 5.6 Cu–Ge (2.36 Å) bonds per nm², for the two new faces together."]}, "run_times": {"this_property": ["The learned potential PET-OMat, first guess at the structure, which DFT may not use (8 atoms): 8 s on 4 vCPUs (AMD EPYC).", "The learned potential PET-OMat, screening and relaxations of candidate slabs, 3 runs (at most 112 atoms): from 23 s (1 face) to 2.5 min (13 faces) on 16 vCPUs (AMD EPYC), summing to 3.6 min.", "Our DFT code, r²SCAN relaxation in a fixed cell, 3 runs (cell with vacuum): from 24 s (16 atoms, 81 k-points, 5 steps) to 75 s (32 atoms, 28 k-points, 6 steps) on 16 vCPUs (AMD EPYC), summing to 2.5 min.", "Our DFT code, r²SCAN single point, 6 runs: from 21 s (8 atoms, 1,352 k-points) to 88 s (32 atoms, 60 k-points, cell with vacuum) on 16 vCPUs (AMD EPYC), summing to 4.5 min.", "Together these used 2.8 vCPU-hours.", "These runs were for 3 cuts of its faces together."]}}